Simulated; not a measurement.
{"formula": "SrCa8As6", "space_group": "R-3", "property": "point defect", "of": {"defect": "Ce on Ca's site", "site": ["Ca", "6c", 0, 0, 0.333]}, "method": {"name": "r²SCAN+rVV10 supercell at one k-point, searched from several starting structures in PBEsol, corrected for its size, and set against HSE06's band edges", "program": "VASP 6.6.1, with our DFT code for the band edges and the permittivity, and pydefect 0.10.1 for the correction", "known_error": "Levels of a 4f shell weren't checked against measurement, but in r²SCAN Eu's lay 1.1 and 2.9 eV nearer the valence band, in two crystals, than an empirical model of spectra puts them; formation energies were 0.5 eV off for Schottky and Frenkel pairs, nearly all in halides, and a like calculation of neutral oxygen vacancies was 0.8 eV off."}, "notes": ["Charges from +2 to −4 were calculated, in a supercell of 60 atoms whose images lie 12.0 Å apart. There, at one mean-value k-point, away from Γ, VASP relaxed 31 defect structures with PBEsol, and then, with r²SCAN+rVV10, the best at each charge that the defect held. A relaxation stops, often at its first step in the second functional, once it is predicted to gain under 4 meV more in the first or 8 meV in the second, and that gain is counted. One that runs out of steps may have up to 50 meV left. The size correction (after Kumagai and Oba) uses a static permittivity of 12.7 to 16.7 by axis. Of two sites it is on the one that is lowest at a charge of +2, by 0.28 eV in PBEsol. Its other charges were started only there, and on another site its levels may differ.", "Each charge's spin was chosen at a k-point that splits degenerate levels, and in PBEsol unless another came close there, so a higher one may be the true one. Only the nearest neighbours are listed, so longer bonds may be left out.", "The remaining notes are on the crystal's structure and ground state.", "The gap in r²SCAN+rVV10 is typically 20 to 30% too narrow, by our tests."], "caution": "Some of these results are doubtful; see the notes after them.", "structure": {"cell": {"a": 8.282, "c": 21.805}, "sites": [["Sr", "3a", 0, 0, 0], ["Ca", "6c", 0, 0, 0.333], ["Ca", "18f", 0.0006, 0.335, 0.7816], ["As", "18f", 0.0008, 0.3375, 0.9224]], "relaxed_in": "r²SCAN+rVV10", "starting_structure": "a calculated one from the Alexandria database"}, "values": {"stable_charges": null, "transition_levels": null, "formation_energy_with_fermi_level_at_valence_band_top_eV": null, "formation_energy_with_fermi_level_in_mid_gap_eV": null}, "ground_state": {"method": "r²SCAN+rVV10", "program": "our DFT code", "energy_above_hull_meV_per_atom": 20, "magnetic_order": "none"}, "notes_on_the_results": {"notes": ["The band edges are HSE06's, by our DFT code, 2.0 eV apart. Aligned by the mean electrostatic potential, HSE06's valence-band top lies 0.16 eV below r²SCAN+rVV10's, and its conduction-band bottom 0.19 eV above r²SCAN+rVV10's, whose gap is 1.69 eV with the supercell's settings. Unless it is said below, a deep level stays put while those edges move, so its depth changes by that edge's shift.", "The defect's levels aren't settled, since at a charge of −1 and −3 a run didn't finish or didn't settle.", "The study goes on without counting those runs of the defect, so none of the numbers below is settled. That leaves no calculated state at a charge of −1, though one there may be stable. It may lie far lower, so any formation energy below may be far too high, and any charge beyond those that were calculated is a guess. As the Fermi level rises through the gap, the defect's charge goes from +1 to 0. (+1/0) lies 1.68 eV above the valence-band top and 0.37 eV below the conduction-band bottom.", "At a charge of +1, with one unpaired electron and 96% of the atoms' spin on one Ce, it has 6 As at 3.18 Å and 6 Ca at 3.81 Å, where Ca had 6 As at 3.22 Å and 6 Ca at 3.73 Å. At a charge of 0, with two unpaired electrons and 82% of the atoms' spin on one Ce, it has 6 As at 3.18 to 3.22 Å and 6 Ca at 3.79 to 3.82 Å, where Ca had 6 As at 3.22 Å and 6 Ca at 3.73 Å.", "Formation energy, not settled: 0.13 eV with the Fermi level in mid-gap (−0.89 eV at the valence-band top and 0.79 eV at the conduction-band bottom), under the conditions of growth that favour the defect most, with chemical potentials, counted from the elements at 0 K, of −0.67 eV for Ce and −0.46 eV for Ca, in equilibrium with solid Ca₃As₂ from our own calculations, solid Ca₅As₃ from the Materials Project and solid CeAs from the Materials Project. Where the energy is below zero, the defect would form until it had moved the Fermi level. These energies put the crystal 20 meV per atom above its competing phases of other formulas, which is within the functional's error, so it is taken as level with them, which narrows the chemical potentials' range or fixes them.", "At a charge of 0 the defect can capture a hole from the valence-band top, which frees 1.68 eV. Its luminescence isn't settled, since its levels aren't, so these numbers are only for information. The atoms then move, by 1.5 amu^½ Å in mass-weighted distance, and give 0.20 eV to phonons, so the emission peaks at 1.48 eV. Of that relaxation, 0.11 eV is the correction for the cell's size, mostly for the ions' polarisation beyond it. The motion and its forces are only those within the cell. By the forces that set off that motion, the phonons' mean energy is 15 meV, and so the Huang–Rhys factor is 13. That makes the band 0.13 eV wide at half its height in the cold, and 0.24 eV at 300 K. The two states' parabolas cross 2.7 eV up, which is the classical barrier to capture without light. Any error in HSE06's gap passes into these energies.", "At a charge of −1 and −3 at least one starting structure didn't settle, or rearranged the whole cell, and is left out. Where Ce has a partly filled d or f shell, its levels are less sure, since r²SCAN misplaces such a shell. Spin–orbit coupling is left out, though it is strong in the f shell of Ce."]}, "run_times": {"this_property": ["Our DFT code, r²SCAN single point, 2 runs (15 atoms): 11 s (3×3×3 k-mesh) and 18 s (98 k-points) on 4 vCPUs (AMD EPYC).", "Our DFT code, r²SCAN single point with band energies, 2 runs (15 atoms, 3×3×3 k-mesh): 10 s (bands at 31 k-points) and 11 s (bands at 44 k-points) on 16 vCPUs (AMD EPYC).", "Our DFT code, r²SCAN single point with band energies (15 atoms, 3×3×3 k-mesh, bands at 7 k-points): 15 s on 4 vCPUs (AMD EPYC).", "Our DFT code, HSE06 single point with band energies (15 atoms, 3×3×3 k-mesh, bands at 4 k-points): 1.8 min on 16 vCPUs (AMD EPYC).", "Our DFT code, r²SCAN single point with band energies (15 atoms, 4×4×4 k-mesh, bands at 4 k-points): 9 s on 4 vCPUs (AMD EPYC).", "Our DFT code, r²SCAN DFPT Γ-point phonons, permittivity and Born charges with their ground state (15 atoms, 50 k-points, further k-points of its own for the field's response): 70 s on 16 vCPUs (Intel Xeon).", "pydefect, finite-size charge corrections, 30 runs: 2 to 4 s each on 4 vCPUs, summing to 66 s.", "Its runs, timed or not, include those on the perfect crystal, and any on an element, but not those behind its hull of competing phases."]}}